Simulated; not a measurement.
{"title": "H₂O₂ breaking the Si–Ge dimer bond of (*Ge)₂(*GeH)SiH, on Si₀.₅Ge₀.₅(100)-(2×1), with one H on each dimer atom, at site 4", "sort": "cleavage of a dimer bond", "process": "chemical etching, by neutral molecules or atoms in a vacuum, with no ions, light or solvent", "equation": "(*Ge)₂(*GeH)SiH + H₂O₂(g) → (*Ge)₂SiH(OH) + *GeH(OH)", "notation": "A star marks an atom that is bound to the rest of the solid, a dot a dangling bond, and (g) one molecule or atom in the gas.", "surface": "Si₀.₅Ge₀.₅(100)-(2×1), with one H on each dimer atom.", "molecules": ["H₂O₂, hydrogen peroxide"], "series": [{"series": "A molecule breaks one of a surface atom's bonds (the proton's relay: none; the surface: Si₀.₅Ge₀.₅(100)-(2×1), with one H on each dimer atom; the site: 4; the bond: to *GeH (a dimer bond); the atom's end groups: H; the atom's bonds to the solid: 3)", "what_changes": "the etchant", "here": "H₂O₂"}, {"series": "A molecule breaks one of a surface atom's bonds (the etchant: H₂O₂; the proton's relay: none; the surface: Si₀.₅Ge₀.₅(100)-(2×1), with one H on each dimer atom; the site: 4; the atom's end groups: H; the atom's bonds to the solid: 3; the kind of bond: one to the solid)", "what_changes": "the bond", "here": "to *GeH (a dimer bond)"}, {"series": "A molecule breaks one of a surface atom's bonds (the etchant: H₂O₂; the proton's relay: none; the atom's end groups: H; the atom's bonds to the solid: 3; the kind of bond: one to the solid)", "what_changes": "the surface and its site, and where an atom has unlike bonds the one that breaks", "here": "Si₀.₅Ge₀.₅(100)-(2×1), with one H on each dimer atom; site 4; (*Ge)₂(*GeH)SiH; bond to *GeH (a dimer bond)"}], "method": {"slab": "The slab was cut from the bulk crystal, with 7 atomic layers and an H-capped back. The lowest 2 layers and their H are held. For this record DFT relaxed all but the 32 held atoms of the slab's 80 (Ge₂₈Si₂₈H₂₄), in a periodic cell of 11.07 by 11.07 Å at 90° (1.22 nm²) that is 25 Å high.", "dft": "Plane-wave PAW DFT, with a cutoff of 540 eV (around which the plane waves fade out), a 2×2 mesh of k-points shifted from Γ by 0.5 and 0.5 of a step, Gaussian smearing of 0.01 eV and a dipole correction. Each gas is one molecule in a box, at the same cutoff. Structures were converged on r²SCAN+rVV10's own forces, to 0.03 eV/Å unless a doubt says otherwise, by our optimiser, in which a learned potential only chooses the next point. Each energy is then a single point with a search for lower electronic states, magnetic ones included. The values in HSE06-D3(BJ), rev-vdW-DF2, RPBE and ωB97M-V are such single points on r²SCAN+rVV10's structures, and not those methods' own minima or saddles. RPBE has no dispersion term, so can put a state that dispersion binds, as it does a large adsorbed molecule, far too high.", "search": "Paths were searched with the potential PET-MAD (PET-MAD-S 1.6, learned from r²SCAN without spin), with D3(BJ) added. From 1 choice of reacting atoms it relaxed 80 poses with the bonds half made, tried to climb from 16 of them to saddles, and drove the bonds from 26 other starts, and found 0 paths. A path, or another reaction altogether, may exist. Beside those counts, a second search from 40 new starts, with another learned potential, offered DFT no further path. Paths that begin after some other reaction were refused. That was so for 10 of the first search's tries, so another reaction may come first. Products with no other broken bond were also sought from every side of the bond. In a further try DFT led the etchant to the bond along 1 open line, which PET-MAD had helped to choose. On a line, one of the etchant's atoms was held near points 0.2 Å apart while the rest relaxed roughly, and was then let go. Saddles were sought freely from the humps of any line that ended as asked. Of 1 start, none gave the step's new bonds with no other change, and 1 took the etchant to another atom or bond.", "zero_point_terms": "They are harmonic, from the vibrations of 12 atoms at and around the reacting bonds, with all the others held.", "warnings": "The optimiser's points go through the program's interface for dynamics, which can warn of a trajectory's energy whenever the search jumps to an unrelated structure. A real change of electronic state at a given structure shows against its single point, and is then listed as a doubt."}, "known_errors": ["Where 17 saddles from the same search were set against experiments, mostly for small molecules on silicon and metals, r²SCAN+rVV10's energy from the gas was off by 0.38 eV on average (70% of their mean size), and too low in 16. Against seven measured activation energies of eliminations from silanes, halodisilanes and germanes in the gas, r²SCAN+rVV10 with zero-point terms was off by 0.18 eV on average (8%), and missed our mark on the changes between like reactions (0.28 eV off, or about 100% of their mean size). On those molecules ωB97M-V (7%) and CCSD(T) (5%) met our marks. The highest step of one atom's removal didn't predict the measured activation energies of eight whole etches of Si and SiO₂, and missed our mark. Three of those, all by halogens or their atoms, had a stage for which no path to a stable product was found, and the other five were off by 0.8 eV on average (about 80%).", "In a random 44 steps with a whole barrier, a harder search from another seed moved that by a mean 0.04 eV (3%), and lowered no highest saddle by over 0.05 eV, but in two it found only a barrier 0.3 or 0.5 eV (5 or 48%) higher. Of eight with a partial or stray path, it lowered one by 1.05 eV (75% of those barriers' mean). Of 11 with no barrier, it gave a saddle in one. ", "Energies are electronic ones, extrapolated to no smearing, with no zero-point, thermal or entropy terms and no spin–orbit coupling. They hold for this slab and coverage, and the slab's size wasn't varied for this case."], "doubts": ["In this step both of the molecule's halves form new bonds. A step in which one atom is taken and the rest escapes as a radical wasn't searched, and may be easier.", "The alloy is one random arrangement, with each layer half Ge and every dimer Si–Ge, whereas Ge gathers at a real face."], "reacting_bonds": {"mechanism_searched": "The reacting Si atom gains OH, and the Ge atom from which it parts gains OH.", "where_the_product's_search_began": "directly", "bonds_to_form": ["Si53–O81", "Ge50–O82"], "bonds_to_break": ["O81–O82", "Si53–Ge50"]}, "outcome": "No path for this step was found, so the barrier is unknown. The search ended thus: “The search with the potential found no path.” The product is the lowest that a separate search with the potential found, relaxed by DFT.", "values": [{"quantity": "barrier", "definition": "No path was found.", "eV": null}, {"quantity": "reaction energy", "definition": "The energy of the surface after the step less that of the reactants apart. It's negative where the step releases energy.", "eV": {"r²SCAN+rVV10": -4.66, "HSE06-D3(BJ)": -4.52, "rev-vdW-DF2": -4.38, "RPBE": -3.79, "ωB97M-V": -4.69}, "agreement": "The slab's 4 methods with dispersion agree on the sign, and span 0.31 eV, or 7% of r²SCAN+rVV10's value. RPBE, without dispersion, has the same sign as r²SCAN+rVV10.", "zero_point_term_to_add_eV": {"r²SCAN+rVV10": 0.06}}], "states": {"about": "All of these are r²SCAN+rVV10's, unless a key names another method. An atom's number is its place in the cell, and a bonded neighbour is any atom within about 1.3 times the sum of the covalent radii, which at a saddle can be a mere contact. Energies count from the surface before the step, with any arriving gas far away. Stiff vibrations are the harmonic ones above 1300 cm⁻¹, of the atoms around the reacting bonds alone. Bader's charges are left out where their basins were doubtful, and on a slab with covalent bonds between like atoms, where their signs can mislead. Löwdin's are on another scale, and are too positive by the electrons that their orbitals miss, as their mean shows. A slab's gap and edges are those of the whole thin slab at its k-points, surface states and underside included, so they aren't the material's own. Those points omit Γ, so they can overstate even the slab's gap, and serve only to compare states. Where a molecule has no bound empty level, its LUMO is a state of its box. The dipole is the whole cell's, and is positive where its positive end is on top.", "in_order": [{"state": "the surface before the step", "is": "a minimum", "lengths_Å": {"Si53–Ge50": 2.44}, "stiff_vibrations_per_cm": [2062, 2161], "bonded_neighbours_Å": {"Ge50": "H74 1.54, Si47 2.40, Si42 2.41, Si53 2.44", "Si53": "H77 1.49, Ge46 2.38, Ge45 2.39, Ge50 2.44"}, "loewdin_charges_e": {"Ge50": 0.02, "Si53": 0.23, "mean of all atoms": 0.03}, "gap_eV": {"r²SCAN+rVV10": 1.68, "HSE06-D3(BJ)": 2.07}, "band_edges_from_the_vacuum_eV": {"r²SCAN+rVV10": {"highest_filled": -5.06, "lowest_empty": -3.38}, "HSE06-D3(BJ)": {"highest_filled": -5.27, "lowest_empty": -3.2}}, "dipole_e_Å": 0.01}, {"state": "the arriving gas", "is": "a molecule of H₂O₂", "lengths_Å": {"O81–O82": 1.45}, "stiff_vibrations_per_cm": [1335, 1441, 3755, 3759], "bonded_neighbours_Å": {"O81": "H83 0.97, O82 1.45", "O82": "H84 0.97, O81 1.45"}, "loewdin_charges_e": {"O81": -0.36, "O82": -0.36, "mean of all atoms": 0.04}, "homo_lumo_gap_eV": {"r²SCAN+rVV10": 5.96, "HSE06-D3(BJ)": 7.36}}, {"state": "the surface after the step", "is": "a minimum", "energy_eV": -4.66, "lengths_Å": {"Si53–O81": 1.62, "Ge50–O82": 1.83, "O81–O82": 2.62, "Si53–Ge50": 4.4}, "stiff_vibrations_per_cm": [2036, 2171, 3247, 3828], "bonded_neighbours_Å": {"Ge50": "H74 1.54, O82 1.83, Si47 2.40, Si42 2.40", "Si53": "H77 1.49, O81 1.62, Ge46 2.39, Ge45 2.40", "O81": "H83 0.99, Si53 1.62", "O82": "H84 0.96, Ge50 1.83"}, "loewdin_charges_e": {"Ge50": 0.51, "Si53": 0.81, "O81": -0.75, "O82": -0.71, "mean of all atoms": 0.03}, "gap_eV": {"r²SCAN+rVV10": 1.65, "HSE06-D3(BJ)": 2.05}, "band_edges_from_the_vacuum_eV": {"r²SCAN+rVV10": {"highest_filled": -5.04, "lowest_empty": -3.38}, "HSE06-D3(BJ)": {"highest_filled": -5.26, "lowest_empty": -3.21}}, "dipole_e_Å": 0.0}]}, "structures": {"about": "Positions in Å of the reacting groups and the atoms that hold them, with the vacuum along +z. The minima and saddles are r²SCAN+rVV10's. The slab is periodic in its plane, so two bonded atoms may be printed a cell apart.", "the surface before the step": "Si42 6.99 6.84 13.84; Ge45 9.63 4.24 13.85; Ge46 12.35 6.99 13.92; Si47 9.78 9.61 13.91; Ge50 8.80 7.78 15.12; Si53 10.52 6.05 15.13; H74 8.37 8.15 16.55; H77 10.86 5.65 16.53", "the surface after the step": "Si42 6.93 6.85 13.84; Ge45 9.68 4.21 13.87; Ge46 12.37 6.95 13.96; Si47 9.77 9.68 13.90; Ge50 8.12 8.47 15.14; Si53 11.22 5.35 15.31; H74 7.10 9.49 15.68; H77 12.25 4.32 15.64; O81 10.63 5.85 16.74; O82 8.74 7.67 16.67; H83 9.91 6.54 16.74; H84 8.77 8.30 17.40"}, "run_times": ["search for the step's paths with the learned potential PET-MAD and D3(BJ), 2 runs (84 atoms): 2,253 to 3,196 s each on 16 vCPUs (AMD EPYC).", "starts for a second search with the learned potential PET-MAD and D3(BJ), 2 runs (84 atoms): 191 to 194 s each on 8 vCPUs (AMD EPYC, Intel Xeon).", "searches for saddles and their ends with a learned potential, and not DFT, 2 runs (84 atoms): 223 to 258 s each on one shared H100.", "search for the lowest product with the learned potential PET-MAD and D3(BJ) (84 atoms): 201 s on 16 vCPUs (AMD EPYC).", "r²SCAN+rVV10 relaxation, with the learned potential PET-MAD choosing the steps, 10 runs (80 to 84 atoms): 49 to 151 s each on 16 vCPUs (AMD EPYC, Intel Xeon, Intel Xeon 6975P-C).", "r²SCAN+rVV10 single point, with a search for lower electronic states, 13 runs (80 to 84 atoms): 74 to 244 s each on 16 vCPUs (AMD EPYC, AMD EPYC 9755, Intel Xeon).", "r²SCAN+rVV10 relaxation of a molecule in the DFT code, with the learned potential PET-MAD choosing the steps (4 atoms): 34 s on 8 vCPUs (Intel Xeon).", "r²SCAN+rVV10 single point of a molecule in the DFT code, with a search for lower electronic states (4 atoms): 22 s on 8 vCPUs (AMD EPYC).", "rev-vdW-DF2 single point of a molecule in the DFT code, with a search for lower electronic states (4 atoms): 14 s on 8 vCPUs (AMD EPYC).", "RPBE single point of a molecule in the DFT code, with a search for lower electronic states (4 atoms): 11 s on 8 vCPUs (AMD EPYC).", "HSE06-D3(BJ) single point of a molecule in the DFT code, with a search for lower electronic states (4 atoms): 21 s on 8 vCPUs (AMD EPYC).", "ωB97M-V single point of a molecule in the DFT code, with a search for lower electronic states (4 atoms): 61 s on 8 vCPUs (AMD EPYC).", "rev-vdW-DF2 single point, with a search for lower electronic states, 2 runs (80 to 84 atoms): 89 to 245 s each on 16 vCPUs (AMD EPYC, Intel Xeon).", "RPBE single point, with a search for lower electronic states, 2 runs (80 to 84 atoms): 66 to 70 s each on 16 vCPUs (AMD EPYC, Intel Xeon 6975P-C).", "HSE06-D3(BJ) single point, with a search for lower electronic states (80 atoms): 17 s on one H200.", "ωB97M-V single point, with a search for lower electronic states (80 atoms): 38 s on one H200.", "HSE06-D3(BJ) single point, with a search for lower electronic states (84 atoms): 519 s on 16 vCPUs (AMD EPYC).", "ωB97M-V single point, with a search for lower electronic states (84 atoms): 2,090 s on 16 vCPUs (Intel Xeon).", "r²SCAN+rVV10 force constants by finite differences in the DFT code, 6 runs (80 to 84 atoms): 364 to 1,906 s each on 16 vCPUs (AMD EPYC, AMD EPYC 9755, Intel Xeon).", "r²SCAN+rVV10 force constants by finite differences in the DFT code (4 atoms): 80 s on 8 vCPUs (AMD EPYC).", "r²SCAN+rVV10 search for saddles and their ends in the DFT code, with the learned potential PET-MAD choosing the steps (84 atoms): 1,279 s on 16 vCPUs (AMD EPYC).", "rev-vdW-DF2 single points on 3 structures in the DFT code, with a search for lower electronic states (84 atoms): 383 s on 16 vCPUs (AMD EPYC 9755).", "RPBE single points on 3 structures in the DFT code, with a search for lower electronic states (84 atoms): 346 s on 16 vCPUs (AMD EPYC 9755).", "HSE06-D3(BJ) single points on 3 structures in the DFT code, with a search for lower electronic states (84 atoms): 113 s on one H100.", "single points of a molecule or a capped cluster in HSE06-D3(BJ), ωB97M-V, r²SCAN+rVV10, in a triple-zeta basis, in the DFT code, 5 runs (4 to 29 atoms): 7 to 74 s each on 8 vCPUs (AMD EPYC, AMD EPYC 9755).", "search for open lines to the bond with the learned potential PET-MAD and D3(BJ) (84 atoms): 380 s on 16 vCPUs (Intel Xeon).", "r²SCAN+rVV10 search for a direct attack in the DFT code, with the learned potential PET-MAD choosing the steps (84 atoms): 945 s on 16 vCPUs (Intel Xeon).", "search for an intact product with the learned potential PET-MAD and D3(BJ) (84 atoms): 484 s on 16 vCPUs (AMD EPYC)."]}